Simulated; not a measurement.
{"formula": "Sm2NiSnO6", "space_group": "P2_1/c", "property": "Bader charges", "method": {"name": "r²SCAN+U (U = 2.4 eV on Ni), with Bader's analysis of the density", "program": "our DFT code", "known_error": "In our tests on ten compounds of lanthanides with 4f in the core, our DFT code's charge on the lanthanide was 0.03 to 0.08 e higher than VASP's, and no other element's differed by more."}, "notes": ["A Bader charge is not an oxidation state: in a salt it's usually smaller, and in an alloy it also counts how the atoms share the space.", "Our own script averages the atoms' charges, and gives any maximum of the density on a bond between two like atoms of a non-metal or metalloid to those atoms.", "The values leave out spin–orbit coupling.", "The remaining notes are on the crystal's structure and ground state.", "Sm is calculated as trivalent, with its 4f electrons held in the core, so their moment and levels are left out. Its PAW file is pslibrary's, regenerated with an added f projector that was set by agreement with VASP.", "Sm's empty 4f level may really lie below the conduction band, and narrow the gap.", "In our tests on oxides of divalent Mn or Ni, the gap in r²SCAN with a U was mostly too narrow, by up to 1.8 eV.", "The ground state's values with spin–orbit coupling are our DFT code's without it, plus the changes that VASP finds in r²SCAN+U, since our DFT code can't add it with our PAW files that hold 4f electrons in the core.", "r²SCAN+U can choose the wrong magnetic order, or give one to a crystal that really has none."], "values": {"mean_charges_e": {"Sm": 2.2, "Ni": 1.33, "Sn": 2.51, "O": -1.37}, "mean_basin_volumes_Å3": {"Sm": 14.9, "Ni": 8.8, "Sn": 9.5, "O": 12.5}}, "structure": {"cell": {"a": 5.455, "b": 5.754, "c": 9.496, "beta": 124.2}, "sites": [["Sm", "4e", 0.2291, 0.0655, 0.7491], ["Ni", "2a", 0, 0, 0], ["Sn", "2d", 0.5, 0, 0.5], ["O", "4e", 0.139, 0.1941, 0.4435], ["O", "4e", 0.2492, 0.7008, 0.4406], ["O", "4e", 0.3641, 0.041, 0.2509]], "relaxed_in": "r²SCAN+U (U = 2.4 eV on Ni)", "starting_structure": "a calculated one from the Alexandria database"}, "ground_state": {"method": "r²SCAN+U", "program": "our DFT code", "energy_above_hull_meV_per_atom": 21, "magnetic_order_without_4f_moments": "antiferromagnetic"}, "run_times": {"this_property": ["Our DFT code, r²SCAN+U single point with Bader charges (40 atoms, 96 k-points, spin-polarised): 1.8 min on 16 vCPUs (AMD EPYC)."]}}